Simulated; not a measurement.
{"formula": "TiTaPt2", "space_group": "P4/mmm", "property": "altermagnetism and spin splitting", "method": {"name": "r²SCAN", "program": "dft", "known_error": "Its classing of a given order agreed with a second analysis for all 137 antiferromagnets in our tests, so it is as sure as the calculated order and structure."}, "notes": ["In the calculated order, spins are opposed in half of the Ti–Ti pairs at 3.95 Å and in all at 4.02 Å. The real crystal's pattern can be another.", "The values leave out spin–orbit coupling."], "caution": "The crystal's structure or ground state is in some doubt; see the notes after the results.", "values": {"is_altermagnet": false, "largest_spin_moment_within_a_sphere_μB": 0.16}, "structure": {"cell": {"a": 3.951, "c": 4.016}, "sites": [["Ti", "1a", 0, 0, 0], ["Ta", "1c", 0.5, 0.5, 0], ["Pt", "2e", 0, 0.5, 0.5]], "relaxed_in": "r²SCAN", "starting_structure": "a calculated one from the Alexandria database"}, "ground_state": {"method": "r²SCAN", "program": "dft", "energy_above_hull_meV_per_atom": 48, "magnetic_order": "antiferromagnetic", "kind_of_order_is_decided_in_this_method": false}, "notes_on_the_results": {"notes": ["It isn't an altermagnet, since a translation takes one spin's atoms to the other's, which makes the two spins' bands the same at every k-point. None of the orders that were searched is one.", "The remaining notes are on the crystal's structure and ground state.", "The magnetic order is undecided, since the lowest states are too close to rank with confidence. Only some starts reach its moments, and DFT often gives such a metal moments that the real one lacks, so this one's may not be real."]}}